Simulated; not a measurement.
{"material": "amorphous Hf₀.₈B₀.₂O₁.₁₆N₀.₅ on GaN", "family": "amorphous insulators on GaN and silicon carbide", "design": {"channel": "GaN", "host": "Hf", "guest": "B", "share": 0.2, "nitrogen": 0.3}, "what": "one periodic stack of amorphous Hf₀.₈B₀.₂O₁.₁₆N₀.₅ and GaN(0001), with two interfaces", "formula": "Ga120Hf36B9H18N145O57", "method": "Quenched from the melt with the learned potential PET-MAD, and partly relaxed in r²SCAN with the channel's inner planes held. The barriers use this stack's line-up, HSE06 edges for the channel, and dielectric-dependent PBE0 edges for the vibrating glass. The channel is two mirrored halves, whose backs are capped with hydrogen and face each other across a gap.", "check_against_measurements": {"summary": "Barriers for holes were compared with 18 photoemission values from three groups, mostly of simple oxides on GaN. A change of insulator within one group's values was 0.63 eV off, against 1.03 eV for predicting no change, but among the metal oxides alone it was hardly better than predicting no change. Barriers for electrons failed the same check (1.6 eV off, no better than no change), and oxynitrides, the interface's own dipole and the other properties are unchecked.", "properties": {"barrier for holes": {"bar": "missed, with an error in a change of 0.63 eV, where 0.5 was allowed and predicting no change gives 1.03", "least_change_taken_as_resolved": "0.65 eV"}}, "failed": {"barrier for electrons": "an error in a change of 1.63 eV, against a bar of 0.50 and 1.60 for predicting no change"}}, "known_limit": "Against 12 measured cases on GaN and SiC, ten of this method's conduction edges were within about 0.8 eV, as often high as low. MgO's was about 3 eV too low, and that of an oxide of Al and Ti 1.5 eV too high. So a change in the barrier for electrons between insulators was no better than predicting none.", "caveats": ["By our own rule, a cell is partly crystallised if its cations' strongest Bragg peak is over half a perfect crystal's. Glassy ones have 0.15 to 0.4 of it, and some lie between.", "The hybrid's gaps of these glasses can miss those of real films by about 2 eV either way. Silica's is 9.9 eV against a measured 8.9 (Afanas'ev and Stesmans, 2000), and MgO's barriers on GaN are 2.3 eV for holes and 0.1 for electrons, against a measured 1.2 and 2.8 (Supardan and colleagues, 2019)."], "against_photoemission": "This very pair wasn't compared. In the check's HfO₂ on GaN, the barrier for holes is 0.31 eV above the median of 2 series of measurements (whose values span 1.3 eV). Nitrogen moves the valence edge, and this design may miss by another amount.", "quench_ps": 13.8, "partly_crystallised": false, "strongest_bragg_peak_of_the_cations": 0.219, "barriers_ev": {"electrons": 1.1, "holes": 0.315}, "r2scan_gap_at_one_k_point_ev": 1.916, "largest_force_left_ev_angstrom": 0.061, "structure_from_learned_potential": {"lattice_angstrom": [[9.567, 5.524, 0.0], [-9.567, 5.524, 0.0], [0.0, 0.0, 45.507]], "sites_fractional": [["Ga", 0.998, 0.502, 0.6174], ["Ga", 0.1685, 0.8343, 0.6143], ["Ga", 0.9919, 0.9958, 0.6171], ["Ga", 0.167, 0.3354, 0.6183], ["Ga", 0.3283, 0.6653, 0.6172], ["Ga", 0.334, 0.1675, 0.6174], ["Ga", 0.4997, 0.4994, 0.6181], ["Ga", 0.6644, 0.8376, 0.6172], ["Ga", 0.4974, 0.9991, 0.6093], ["Ga", 0.6636, 0.3339, 0.6162], ["Ga", 0.8394, 0.6711, 0.6141], ["Ga", 0.8334, 0.1694, 0.6192], ["N", 0.163, 0.6638, 0.6016], ["N", 0.3341, 0.0043, 0.6007], ["N", 0.1632, 0.1664, 0.6041], ["N", 0.3337, 0.4998, 0.6034], ["N", 0.4942, 0.83, 0.6021], ["N", 0.4992, 0.334, 0.6021], ["N", 0.6678, 0.6697, 0.6043], ["N", 0.8309, 0.0036, 0.6022], ["N", 0.6664, 0.1676, 0.6028], ["N", 0.8307, 0.4987, 0.6023], ["N", 0.0037, 0.8386, 0.601], ["N", 0.0003, 0.3354, 0.6038], ["Ga", 0.1661, 0.6655, 0.5593], ["Ga", 0.3323, 0.0011, 0.5581], ["Ga", 0.166, 0.1668, 0.5605], ["Ga", 0.3332, 0.4992, 0.5602], ["Ga", 0.4991, 0.831, 0.5588], ["Ga", 0.4997, 0.3334, 0.5596], ["Ga", 0.6662, 0.6667, 0.5601], ["Ga", 0.8335, 0.001, 0.5598], ["Ga", 0.6688, 0.1685, 0.559], ["Ga", 0.8335, 0.4996, 0.5593], ["Ga", 0.0007, 0.8349, 0.5587], ["Ga", 0.0005, 0.3336, 0.5604], ["N", 0.0, 0.5, 0.5454], ["N", 0.1667, 0.8333, 0.5454], ["N", 0.0, 0.0, 0.5454], ["N", 0.1667, 0.3333, 0.5454], ["N", 0.3333, 0.6667, 0.5454], ["N", 0.3333, 0.1667, 0.5454], ["N", 0.5, 0.5, 0.5454], ["N", 0.6667, 0.8333, 0.5454], ["N", 0.5, 0.0, 0.5454], ["N", 0.6667, 0.3333, 0.5454], ["N", 0.8333, 0.6667, 0.5454], ["N", 0.8333, 0.1667, 0.5454], ["Ga", 0.0, 0.5, 0.5024], ["Ga", 0.1667, 0.8333, 0.5024], ["Ga", 0.0, 0.0, 0.5024], ["Ga", 0.1667, 0.3333, 0.5024], ["Ga", 0.3333, 0.6667, 0.5024], ["Ga", 0.3333, 0.1667, 0.5024], ["Ga", 0.5, 0.5, 0.5024], ["Ga", 0.6667, 0.8333, 0.5024], ["Ga", 0.5, 0.0, 0.5024], ["Ga", 0.6667, 0.3333, 0.5024], ["Ga", 0.8333, 0.6667, 0.5024], ["Ga", 0.8333, 0.1667, 0.5024], ["N", 0.1667, 0.6667, 0.4883], ["N", 0.3333, 1.0, 0.4883], ["N", 0.1667, 0.1667, 0.4883], ["N", 0.3333, 0.5, 0.4883], ["N", 0.5, 0.8333, 0.4883], ["N", 0.5, 0.3333, 0.4883], ["N", 0.6667, 0.6667, 0.4883], ["N", 0.8333, 1.0, 0.4883], ["N", 0.6667, 0.1667, 0.4883], ["N", 0.8333, 0.5, 0.4883], ["N", 0.0, 0.8333, 0.4883], ["N", 1.0, 0.3333, 0.4883], ["Ga", 0.1667, 0.6667, 0.4453], ["Ga", 0.3333, 1.0, 0.4453], ["Ga", 0.1667, 0.1667, 0.4453], ["Ga", 0.3333, 0.5, 0.4453], ["Ga", 0.5, 0.8333, 0.4453], ["Ga", 0.5, 0.3333, 0.4453], ["Ga", 0.6667, 0.6667, 0.4453], ["Ga", 0.8333, 1.0, 0.4453], ["Ga", 0.6667, 0.1667, 0.4453], ["Ga", 0.8333, 0.5, 0.4453], ["Ga", 0.0, 0.8333, 0.4453], ["Ga", 1.0, 0.3333, 0.4453], ["N", 0.0, 0.5, 0.4313], ["N", 0.1667, 0.8333, 0.4313], ["N", 0.0, 0.0, 0.4313], ["N", 0.1667, 0.3333, 0.4313], ["N", 0.3333, 0.6667, 0.4313], ["N", 0.3333, 0.1667, 0.4313], ["N", 0.5, 0.5, 0.4313], ["N", 0.6667, 0.8333, 0.4313], ["N", 0.5, 0.0, 0.4313], ["N", 0.6667, 0.3333, 0.4313], ["N", 0.8333, 0.6667, 0.4313], ["N", 0.8333, 0.1667, 0.4313], ["Ga", 0.0, 0.5, 0.3883], ["Ga", 0.1667, 0.8333, 0.3883], ["Ga", 0.0, 0.0, 0.3883], ["Ga", 0.1667, 0.3333, 0.3883], ["Ga", 0.3333, 0.6667, 0.3883], ["Ga", 0.3333, 0.1667, 0.3883], ["Ga", 0.5, 0.5, 0.3883], ["Ga", 0.6667, 0.8333, 0.3883], ["Ga", 0.5, 0.0, 0.3883], ["Ga", 0.6667, 0.3333, 0.3883], ["Ga", 0.8333, 0.6667, 0.3883], ["Ga", 0.8333, 0.1667, 0.3883], ["N", 0.1667, 0.6667, 0.3742], ["N", 0.3333, 1.0, 0.3742], ["N", 0.1667, 0.1667, 0.3742], ["N", 0.3333, 0.5, 0.3742], ["N", 0.5, 0.8333, 0.3742], ["N", 0.5, 0.3333, 0.3742], ["N", 0.6667, 0.6667, 0.3742], ["N", 0.8333, 1.0, 0.3742], ["N", 0.6667, 0.1667, 0.3742], ["N", 0.8333, 0.5, 0.3742], ["N", 0.0, 0.8333, 0.3742], ["N", 1.0, 0.3333, 0.3742], ["H", 0.3333, 1.0, 0.3518], ["H", 0.1667, 0.1667, 0.3518], ["H", 0.3333, 0.5, 0.3518], ["H", 0.5, 0.8333, 0.3518], ["H", 0.6667, 0.6667, 0.3518], ["H", 0.6667, 0.1667, 0.3518], ["H", 0.8333, 0.5, 0.3518], ["H", 0.0, 0.8333, 0.3518], ["H", 1.0, 0.3333, 0.3518], ["Ga", 0.0075, 0.5038, 0.0019], ["Ga", 0.1673, 0.8384, 0.0018], ["Ga", 0.0002, 0.0005, 0.9989], ["Ga", 0.1649, 0.3321, 0.0001], ["Ga", 0.33, 0.6658, 0.0005], ["Ga", 0.3348, 0.168, 0.0001], ["Ga", 0.4975, 0.498, 0.0], ["Ga", 0.6645, 0.8307, 0.9972], ["Ga", 0.5016, 0.0003, 0.0027], ["Ga", 0.672, 0.3331, 0.0021], ["Ga", 0.8325, 0.6658, 0.0014], ["Ga", 0.8383, 0.1674, 0.0003], ["N", 0.1705, 0.6734, 0.0152], ["N", 0.3373, 0.0044, 0.0151], ["N", 0.1643, 0.1652, 0.0143], ["N", 0.3314, 0.4994, 0.0139], ["N", 0.4994, 0.8307, 0.0134], ["N", 0.5041, 0.3346, 0.0143], ["N", 0.6631, 0.6646, 0.014], ["N", 0.8312, 0.9967, 0.0128], ["N", 0.671, 0.1661, 0.0144], ["N", 0.8382, 0.5019, 0.0149], ["N", 0.997, 0.8344, 0.0144], ["N", 0.0024, 0.3334, 0.0152], ["Ga", 0.1676, 0.6678, 0.0577], ["Ga", 0.3339, 0.0011, 0.0576], ["Ga", 0.1659, 0.1661, 0.057], ["Ga", 0.333, 0.4997, 0.057], ["Ga", 0.5004, 0.8323, 0.0568], ["Ga", 0.5003, 0.3335, 0.0571], ["Ga", 0.6659, 0.6666, 0.0568], ["Ga", 0.833, 0.999, 0.0563], ["Ga", 0.6679, 0.1668, 0.0575], ["Ga", 0.8343, 0.5007, 0.0575], ["Ga", 0.9994, 0.8339, 0.0572], ["Ga", 0.0006, 0.333, 0.0576], ["N", 0.0, 0.5, 0.0711], ["N", 0.1667, 0.8333, 0.0711], ["N", 0.0, 0.0, 0.0711], ["N", 0.1667, 0.3333, 0.0711], ["N", 0.3333, 0.6667, 0.0711], ["N", 0.3333, 0.1667, 0.0711], ["N", 0.5, 0.5, 0.0711], ["N", 0.6667, 0.8333, 0.0711], ["N", 0.5, 0.0, 0.0711], ["N", 0.6667, 0.3333, 0.0711], ["N", 0.8333, 0.6667, 0.0711], ["N", 0.8333, 0.1667, 0.0711], ["Ga", 0.0, 0.5, 0.1141], ["Ga", 0.1667, 0.8333, 0.1141], ["Ga", 0.0, 0.0, 0.1141], ["Ga", 0.1667, 0.3333, 0.1141], ["Ga", 0.3333, 0.6667, 0.1141], ["Ga", 0.3333, 0.1667, 0.1141], ["Ga", 0.5, 0.5, 0.1141], ["Ga", 0.6667, 0.8333, 0.1141], ["Ga", 0.5, 0.0, 0.1141], ["Ga", 0.6667, 0.3333, 0.1141], ["Ga", 0.8333, 0.6667, 0.1141], ["Ga", 0.8333, 0.1667, 0.1141], ["N", 0.1667, 0.6667, 0.1282], ["N", 0.3333, 1.0, 0.1282], ["N", 0.1667, 0.1667, 0.1282], ["N", 0.3333, 0.5, 0.1282], ["N", 0.5, 0.8333, 0.1282], ["N", 0.5, 0.3333, 0.1282], ["N", 0.6667, 0.6667, 0.1282], ["N", 0.8333, 1.0, 0.1282], ["N", 0.6667, 0.1667, 0.1282], ["N", 0.8333, 0.5, 0.1282], ["N", 0.0, 0.8333, 0.1282], ["N", 1.0, 0.3333, 0.1282], ["Ga", 0.1667, 0.6667, 0.1712], ["Ga", 0.3333, 1.0, 0.1712], ["Ga", 0.1667, 0.1667, 0.1712], ["Ga", 0.3333, 0.5, 0.1712], ["Ga", 0.5, 0.8333, 0.1712], ["Ga", 0.5, 0.3333, 0.1712], ["Ga", 0.6667, 0.6667, 0.1712], ["Ga", 0.8333, 1.0, 0.1712], ["Ga", 0.6667, 0.1667, 0.1712], ["Ga", 0.8333, 0.5, 0.1712], ["Ga", 0.0, 0.8333, 0.1712], ["Ga", 1.0, 0.3333, 0.1712], ["N", 0.0, 0.5, 0.1853], ["N", 0.1667, 0.8333, 0.1853], ["N", 0.0, 0.0, 0.1853], ["N", 0.1667, 0.3333, 0.1853], ["N", 0.3333, 0.6667, 0.1853], ["N", 0.3333, 0.1667, 0.1853], ["N", 0.5, 0.5, 0.1853], ["N", 0.6667, 0.8333, 0.1853], ["N", 0.5, 0.0, 0.1853], ["N", 0.6667, 0.3333, 0.1853], ["N", 0.8333, 0.6667, 0.1853], ["N", 0.8333, 0.1667, 0.1853], ["Ga", 0.0, 0.5, 0.2283], ["Ga", 0.1667, 0.8333, 0.2283], ["Ga", 0.0, 0.0, 0.2283], ["Ga", 0.1667, 0.3333, 0.2283], ["Ga", 0.3333, 0.6667, 0.2283], ["Ga", 0.3333, 0.1667, 0.2283], ["Ga", 0.5, 0.5, 0.2283], ["Ga", 0.6667, 0.8333, 0.2283], ["Ga", 0.5, 0.0, 0.2283], ["Ga", 0.6667, 0.3333, 0.2283], ["Ga", 0.8333, 0.6667, 0.2283], ["Ga", 0.8333, 0.1667, 0.2283], ["N", 0.1667, 0.6667, 0.2424], ["N", 0.3333, 1.0, 0.2424], ["N", 0.1667, 0.1667, 0.2424], ["N", 0.3333, 0.5, 0.2424], ["N", 0.5, 0.8333, 0.2424], ["N", 0.5, 0.3333, 0.2424], ["N", 0.6667, 0.6667, 0.2424], ["N", 0.8333, 1.0, 0.2424], ["N", 0.6667, 0.1667, 0.2424], ["N", 0.8333, 0.5, 0.2424], ["N", 0.0, 0.8333, 0.2424], ["N", 1.0, 0.3333, 0.2424], ["H", 0.3333, 1.0, 0.2648], ["H", 0.1667, 0.1667, 0.2648], ["H", 0.3333, 0.5, 0.2648], ["H", 0.5, 0.8333, 0.2648], ["H", 0.6667, 0.6667, 0.2648], ["H", 0.6667, 0.1667, 0.2648], ["H", 0.8333, 0.5, 0.2648], ["H", 0.0, 0.8333, 0.2648], ["H", 1.0, 0.3333, 0.2648], ["Hf", 0.7833, 0.8837, 0.7476], ["O", 0.9962, 0.3876, 0.7716], ["Hf", 0.2709, 0.268, 0.867], ["N", 0.0801, 0.8273, 0.8288], ["O", 0.2349, 0.6016, 0.7846], ["O", 0.5025, 0.4756, 0.658], ["Hf", 0.2088, 0.7425, 0.8195], ["Hf", 0.8221, 0.3813, 0.788], ["N", 0.6723, 0.2936, 0.7206], ["N", 0.4271, 0.6869, 0.8948], ["O", 0.8797, 0.1988, 0.9602], ["N", 0.8691, 0.0564, 0.7746], ["O", 0.0357, 0.2726, 0.8203], ["O", 0.1725, 0.878, 0.9632], ["O", 0.3142, 0.3471, 0.8228], ["Hf", 0.3898, 0.9854, 0.874], ["O", 0.1691, 0.39, 0.8705], ["O", 0.2588, 0.5207, 0.7221], ["Hf", 0.5842, 0.0911, 0.7374], ["O", 0.5485, 0.4756, 0.7186], ["N", 0.0434, 0.5073, 0.9617], ["Hf", 0.4961, 0.3267, 0.6802], ["O", 0.4237, 0.1983, 0.8003], ["O", 0.0932, 0.0083, 0.7872], ["O", 0.3616, 0.9427, 0.8231], ["N", 0.9352, 0.2866, 0.904], ["N", 0.168, 0.7849, 0.7743], ["Hf", 0.9408, 0.8191, 0.6912], ["Hf", 0.2019, 0.3968, 0.7945], ["Hf", 0.2422, 0.0486, 0.8202], ["N", 0.8689, 0.5879, 0.699], ["B", 0.9391, 0.5753, 0.8424], ["O", 0.8659, 0.0833, 0.8558], ["N", 0.3345, 0.1678, 0.6586], ["Hf", 0.6502, 0.4748, 0.9381], ["Hf", 0.2354, 0.5942, 0.8776], ["O", 0.3076, 0.639, 0.657], ["O", 0.7492, 0.0719, 0.7233], ["Hf", 0.527, 0.6902, 0.8559], ["O", 0.1542, 0.6181, 0.917], ["N", 0.666, 0.6379, 0.9104], ["O", 0.5779, 0.7873, 0.7459], ["B", 0.1697, 0.592, 0.9467], ["Hf", 0.1509, 0.0667, 0.7412], ["O", 0.6925, 0.857, 0.8699], ["N", 0.9672, 0.9811, 0.6592], ["O", 0.3177, 0.0167, 0.7509], ["O", 0.458, 0.4743, 0.8691], ["N", 0.3686, 0.004, 0.9182], ["O", 0.3449, 0.6673, 0.8368], ["N", 0.6556, 0.8083, 0.9558], ["O", 0.924, 0.569, 0.812], ["N", 0.1453, 0.9597, 0.7015], ["B", 0.805, 0.9789, 0.8768], ["O", 0.8095, 0.6576, 0.9608], ["O", 0.6333, 0.6057, 0.8279], ["N", 0.8789, 0.6498, 0.859], ["O", 0.7993, 0.2939, 0.829], ["Hf", 0.7269, 0.4899, 0.7322], ["N", 0.9828, 0.509, 0.6603], ["O", 0.961, 0.853, 0.7438], ["B", 0.3024, 0.8977, 0.7634], ["O", 0.0165, 0.8435, 0.9118], ["Hf", 0.2769, 0.8889, 0.6911], ["Hf", 0.4628, 0.7206, 0.7793], ["Hf", 0.5753, 0.1698, 0.8243], ["O", 0.6557, 0.8735, 0.6557], ["O", 0.9174, 0.5719, 0.7582], ["Hf", 0.8185, 0.3314, 0.6839], ["O", 0.6559, 0.1774, 0.782], ["Hf", 0.9718, 0.7733, 0.784], ["N", 0.1723, 0.2717, 0.7601], ["O", 0.4227, 0.8873, 0.7656], ["N", 0.8276, 0.1848, 0.6607], ["N", 0.3518, 0.1328, 0.8602], ["O", 0.5179, 0.0049, 0.9615], ["N", 0.3206, 0.194, 0.9596], ["O", 0.6122, 0.791, 0.8111], ["O", 0.6122, 0.3632, 0.8375], ["O", 0.7752, 0.8284, 0.7048], ["O", 0.2244, 0.782, 0.8713], ["Hf", 0.9652, 0.2135, 0.7427], ["O", 0.2259, 0.8442, 0.6517], ["Hf", 0.1524, 0.1416, 0.6771], ["Hf", 0.3558, 0.4234, 0.7354], ["O", 0.996, 0.0038, 0.956], ["Hf", 0.9537, 0.3072, 0.8583], ["B", 0.3244, 0.3244, 0.9562], ["O", 0.1696, 0.1741, 0.9067], ["Hf", 0.8045, 0.0073, 0.6801], ["N", 0.4592, 0.4625, 0.9565], ["B", 0.7153, 0.7383, 0.8101], ["Hf", 0.51, 0.4134, 0.8034], ["Hf", 0.877, 0.3682, 0.9376], ["B", 0.4442, 0.0033, 0.9403], ["O", 0.9851, 0.387, 0.7145], ["O", 0.1799, 0.6957, 0.7103], ["N", 0.4241, 0.5125, 0.7769], ["N", 0.8611, 0.8305, 0.8238], ["Hf", 0.0044, 0.1763, 0.9281], ["O", 0.5799, 0.0663, 0.8595], ["O", 0.1174, 0.1049, 0.8424], ["Hf", 0.9502, 0.0552, 0.8145], ["N", 0.028, 0.5347, 0.8567], ["O", 0.16, 0.333, 0.662], ["O", 0.307, 0.6462, 0.9578], ["Hf", 0.8191, 0.8118, 0.9329], ["B", 0.9373, 0.777, 0.8394], ["Hf", 0.6512, 0.4975, 0.872], ["O", 0.6614, 0.3325, 0.658], ["O", 0.8592, 0.5223, 0.9152], ["Hf", 0.1634, 0.5066, 0.6816], ["O", 0.7508, 0.7237, 0.7793], ["N", 0.01, 0.1018, 0.7146], ["Hf", 0.0194, 0.6812, 0.8951], ["O", 0.1936, 0.3241, 0.9577], ["O", 0.3086, 0.2414, 0.7136], ["O", 0.8616, 0.9942, 0.9051], ["O", 0.7039, 0.3453, 0.9611], ["O", 0.667, 0.4304, 0.7767], ["B", 0.9237, 0.5943, 0.6703], ["Hf", 0.4944, 0.654, 0.9336], ["Hf", 0.1916, 0.0177, 0.9352], ["O", 0.5906, 0.3571, 0.9027], ["O", 0.9159, 0.6955, 0.6529], ["O", 0.4746, 0.0058, 0.7023], ["Hf", 0.1043, 0.5862, 0.7474]]}, "structure_after_r2scan": {"lattice_angstrom": [[9.567, 5.524, 0.0], [-9.567, 5.524, 0.0], [0.0, 0.0, 45.507]], "sites_fractional": [["Ga", 0.9969, 0.5008, 0.6176], ["Ga", 0.1696, 0.8343, 0.6148], ["Ga", 0.9909, 0.9949, 0.6173], ["Ga", 0.1664, 0.3349, 0.6183], ["Ga", 0.3272, 0.6641, 0.6174], ["Ga", 0.3335, 0.1679, 0.6172], ["Ga", 0.5004, 0.4994, 0.618], ["Ga", 0.6638, 0.8371, 0.6171], ["Ga", 0.4966, 0.9984, 0.6102], ["Ga", 0.6624, 0.3326, 0.6161], ["Ga", 0.8399, 0.6706, 0.6144], ["Ga", 0.833, 0.1688, 0.619], ["N", 0.1622, 0.6635, 0.6017], ["N", 0.334, 0.0042, 0.6007], ["N", 0.1621, 0.1661, 0.6038], ["N", 0.3339, 0.4993, 0.6034], ["N", 0.4932, 0.8293, 0.6022], ["N", 0.4993, 0.3341, 0.6018], ["N", 0.6689, 0.6699, 0.6042], ["N", 0.8301, 0.0027, 0.602], ["N", 0.6655, 0.1665, 0.6027], ["N", 0.83, 0.4982, 0.6022], ["N", 0.0044, 0.8379, 0.6013], ["N", 0.0002, 0.3354, 0.6036], ["Ga", 0.1659, 0.6655, 0.5595], ["Ga", 0.3324, 0.0011, 0.5584], ["Ga", 0.1656, 0.1668, 0.5606], ["Ga", 0.3331, 0.4991, 0.5604], ["Ga", 0.4989, 0.8312, 0.559], ["Ga", 0.4997, 0.3335, 0.5596], ["Ga", 0.6665, 0.6668, 0.5603], ["Ga", 0.8335, 0.001, 0.5599], ["Ga", 0.6684, 0.168, 0.5593], ["Ga", 0.8334, 0.4996, 0.5595], ["Ga", 0.001, 0.8349, 0.559], ["Ga", 0.0006, 0.3337, 0.5605], ["N", 0.0, 0.5, 0.5454], ["N", 0.1667, 0.8333, 0.5454], ["N", 0.0, 0.0, 0.5454], ["N", 0.1667, 0.3333, 0.5454], ["N", 0.3333, 0.6667, 0.5454], ["N", 0.3333, 0.1667, 0.5454], ["N", 0.5, 0.5, 0.5454], ["N", 0.6667, 0.8333, 0.5454], ["N", 0.5, 0.0, 0.5454], ["N", 0.6667, 0.3333, 0.5454], ["N", 0.8333, 0.6667, 0.5454], ["N", 0.8333, 0.1667, 0.5454], ["Ga", 0.0, 0.5, 0.5024], ["Ga", 0.1667, 0.8333, 0.5024], ["Ga", 0.0, 0.0, 0.5024], ["Ga", 0.1667, 0.3333, 0.5024], ["Ga", 0.3333, 0.6667, 0.5024], ["Ga", 0.3333, 0.1667, 0.5024], ["Ga", 0.5, 0.5, 0.5024], ["Ga", 0.6667, 0.8333, 0.5024], ["Ga", 0.5, 0.0, 0.5024], ["Ga", 0.6667, 0.3333, 0.5024], ["Ga", 0.8333, 0.6667, 0.5024], ["Ga", 0.8333, 0.1667, 0.5024], ["N", 0.1667, 0.6667, 0.4883], ["N", 0.3333, 1.0, 0.4883], ["N", 0.1667, 0.1667, 0.4883], ["N", 0.3333, 0.5, 0.4883], ["N", 0.5, 0.8333, 0.4883], ["N", 0.5, 0.3333, 0.4883], ["N", 0.6667, 0.6667, 0.4883], ["N", 0.8333, 1.0, 0.4883], ["N", 0.6667, 0.1667, 0.4883], ["N", 0.8333, 0.5, 0.4883], ["N", 0.0, 0.8333, 0.4883], ["N", 1.0, 0.3333, 0.4883], ["Ga", 0.1667, 0.6667, 0.4453], ["Ga", 0.3333, 1.0, 0.4453], ["Ga", 0.1667, 0.1667, 0.4453], ["Ga", 0.3333, 0.5, 0.4453], ["Ga", 0.5, 0.8333, 0.4453], ["Ga", 0.5, 0.3333, 0.4453], ["Ga", 0.6667, 0.6667, 0.4453], ["Ga", 0.8333, 1.0, 0.4453], ["Ga", 0.6667, 0.1667, 0.4453], ["Ga", 0.8333, 0.5, 0.4453], ["Ga", 0.0, 0.8333, 0.4453], ["Ga", 1.0, 0.3333, 0.4453], ["N", 0.0, 0.5, 0.4313], ["N", 0.1667, 0.8333, 0.4313], ["N", 0.0, 0.0, 0.4313], ["N", 0.1667, 0.3333, 0.4313], ["N", 0.3333, 0.6667, 0.4313], ["N", 0.3333, 0.1667, 0.4313], ["N", 0.5, 0.5, 0.4313], ["N", 0.6667, 0.8333, 0.4313], ["N", 0.5, 0.0, 0.4313], ["N", 0.6667, 0.3333, 0.4313], ["N", 0.8333, 0.6667, 0.4313], ["N", 0.8333, 0.1667, 0.4313], ["Ga", 0.0, 0.5, 0.3883], ["Ga", 0.1667, 0.8333, 0.3883], ["Ga", 0.0, 0.0, 0.3883], ["Ga", 0.1667, 0.3333, 0.3883], ["Ga", 0.3333, 0.6667, 0.3883], ["Ga", 0.3333, 0.1667, 0.3883], ["Ga", 0.5, 0.5, 0.3883], ["Ga", 0.6667, 0.8333, 0.3883], ["Ga", 0.5, 0.0, 0.3883], ["Ga", 0.6667, 0.3333, 0.3883], ["Ga", 0.8333, 0.6667, 0.3883], ["Ga", 0.8333, 0.1667, 0.3883], ["N", 0.1667, 0.6667, 0.3742], ["N", 0.3333, 1.0, 0.3742], ["N", 0.1667, 0.1667, 0.3742], ["N", 0.3333, 0.5, 0.3742], ["N", 0.5, 0.8333, 0.3742], ["N", 0.5, 0.3333, 0.3742], ["N", 0.6667, 0.6667, 0.3742], ["N", 0.8333, 1.0, 0.3742], ["N", 0.6667, 0.1667, 0.3742], ["N", 0.8333, 0.5, 0.3742], ["N", 0.0, 0.8333, 0.3742], ["N", 1.0, 0.3333, 0.3742], ["H", 0.3333, 1.0, 0.3518], ["H", 0.1667, 0.1667, 0.3518], ["H", 0.3333, 0.5, 0.3518], ["H", 0.5, 0.8333, 0.3518], ["H", 0.6667, 0.6667, 0.3518], ["H", 0.6667, 0.1667, 0.3518], ["H", 0.8333, 0.5, 0.3518], ["H", 0.0, 0.8333, 0.3518], ["H", 1.0, 0.3333, 0.3518], ["Ga", 0.008, 0.5026, 0.0013], ["Ga", 0.1675, 0.8369, 0.0013], ["Ga", 0.0004, 0.999, 0.9986], ["Ga", 0.1653, 0.3307, 0.9999], ["Ga", 0.3301, 0.6644, 0.0002], ["Ga", 0.3354, 0.1664, 0.9998], ["Ga", 0.4977, 0.4966, 0.9997], ["Ga", 0.6652, 0.8294, 0.9966], ["Ga", 0.5021, 0.9993, 0.0024], ["Ga", 0.6729, 0.3319, 0.0017], ["Ga", 0.8328, 0.6642, 0.0009], ["Ga", 0.8388, 0.1663, 0.9998], ["N", 0.1709, 0.6722, 0.015], ["N", 0.3377, 0.0032, 0.0149], ["N", 0.1649, 0.1641, 0.0142], ["N", 0.3318, 0.4984, 0.0138], ["N", 0.4997, 0.8296, 0.0132], ["N", 0.5049, 0.3336, 0.0141], ["N", 0.6637, 0.6633, 0.0138], ["N", 0.8318, 0.9959, 0.0126], ["N", 0.6716, 0.1649, 0.0143], ["N", 0.8389, 0.5007, 0.0146], ["N", 0.9974, 0.8331, 0.0141], ["N", 0.0029, 0.3322, 0.015], ["Ga", 0.1675, 0.6677, 0.0575], ["Ga", 0.3339, 0.001, 0.0574], ["Ga", 0.1658, 0.166, 0.0568], ["Ga", 0.3329, 0.4995, 0.0569], ["Ga", 0.5004, 0.8321, 0.0566], ["Ga", 0.5005, 0.3335, 0.057], ["Ga", 0.6659, 0.6664, 0.0566], ["Ga", 0.833, 0.9989, 0.0561], ["Ga", 0.668, 0.1668, 0.0574], ["Ga", 0.8344, 0.5007, 0.0573], ["Ga", 0.9993, 0.8338, 0.057], ["Ga", 0.0007, 0.3329, 0.0573], ["N", 0.0, 0.5, 0.0711], ["N", 0.1667, 0.8333, 0.0711], ["N", 0.0, 0.0, 0.0711], ["N", 0.1667, 0.3333, 0.0711], ["N", 0.3333, 0.6667, 0.0711], ["N", 0.3333, 0.1667, 0.0711], ["N", 0.5, 0.5, 0.0711], ["N", 0.6667, 0.8333, 0.0711], ["N", 0.5, 0.0, 0.0711], ["N", 0.6667, 0.3333, 0.0711], ["N", 0.8333, 0.6667, 0.0711], ["N", 0.8333, 0.1667, 0.0711], ["Ga", 0.0, 0.5, 0.1141], ["Ga", 0.1667, 0.8333, 0.1141], ["Ga", 0.0, 0.0, 0.1141], ["Ga", 0.1667, 0.3333, 0.1141], ["Ga", 0.3333, 0.6667, 0.1141], ["Ga", 0.3333, 0.1667, 0.1141], ["Ga", 0.5, 0.5, 0.1141], ["Ga", 0.6667, 0.8333, 0.1141], ["Ga", 0.5, 0.0, 0.1141], ["Ga", 0.6667, 0.3333, 0.1141], ["Ga", 0.8333, 0.6667, 0.1141], ["Ga", 0.8333, 0.1667, 0.1141], ["N", 0.1667, 0.6667, 0.1282], ["N", 0.3333, 1.0, 0.1282], ["N", 0.1667, 0.1667, 0.1282], ["N", 0.3333, 0.5, 0.1282], ["N", 0.5, 0.8333, 0.1282], ["N", 0.5, 0.3333, 0.1282], ["N", 0.6667, 0.6667, 0.1282], ["N", 0.8333, 1.0, 0.1282], ["N", 0.6667, 0.1667, 0.1282], ["N", 0.8333, 0.5, 0.1282], ["N", 0.0, 0.8333, 0.1282], ["N", 1.0, 0.3333, 0.1282], ["Ga", 0.1667, 0.6667, 0.1712], ["Ga", 0.3333, 1.0, 0.1712], ["Ga", 0.1667, 0.1667, 0.1712], ["Ga", 0.3333, 0.5, 0.1712], ["Ga", 0.5, 0.8333, 0.1712], ["Ga", 0.5, 0.3333, 0.1712], ["Ga", 0.6667, 0.6667, 0.1712], ["Ga", 0.8333, 1.0, 0.1712], ["Ga", 0.6667, 0.1667, 0.1712], ["Ga", 0.8333, 0.5, 0.1712], ["Ga", 0.0, 0.8333, 0.1712], ["Ga", 1.0, 0.3333, 0.1712], ["N", 0.0, 0.5, 0.1853], ["N", 0.1667, 0.8333, 0.1853], ["N", 0.0, 0.0, 0.1853], ["N", 0.1667, 0.3333, 0.1853], ["N", 0.3333, 0.6667, 0.1853], ["N", 0.3333, 0.1667, 0.1853], ["N", 0.5, 0.5, 0.1853], ["N", 0.6667, 0.8333, 0.1853], ["N", 0.5, 0.0, 0.1853], ["N", 0.6667, 0.3333, 0.1853], ["N", 0.8333, 0.6667, 0.1853], ["N", 0.8333, 0.1667, 0.1853], ["Ga", 0.0, 0.5, 0.2283], ["Ga", 0.1667, 0.8333, 0.2283], ["Ga", 0.0, 0.0, 0.2283], ["Ga", 0.1667, 0.3333, 0.2283], ["Ga", 0.3333, 0.6667, 0.2283], ["Ga", 0.3333, 0.1667, 0.2283], ["Ga", 0.5, 0.5, 0.2283], ["Ga", 0.6667, 0.8333, 0.2283], ["Ga", 0.5, 0.0, 0.2283], ["Ga", 0.6667, 0.3333, 0.2283], ["Ga", 0.8333, 0.6667, 0.2283], ["Ga", 0.8333, 0.1667, 0.2283], ["N", 0.1667, 0.6667, 0.2424], ["N", 0.3333, 1.0, 0.2424], ["N", 0.1667, 0.1667, 0.2424], ["N", 0.3333, 0.5, 0.2424], ["N", 0.5, 0.8333, 0.2424], ["N", 0.5, 0.3333, 0.2424], ["N", 0.6667, 0.6667, 0.2424], ["N", 0.8333, 1.0, 0.2424], ["N", 0.6667, 0.1667, 0.2424], ["N", 0.8333, 0.5, 0.2424], ["N", 0.0, 0.8333, 0.2424], ["N", 1.0, 0.3333, 0.2424], ["H", 0.3333, 1.0, 0.2648], ["H", 0.1667, 0.1667, 0.2648], ["H", 0.3333, 0.5, 0.2648], ["H", 0.5, 0.8333, 0.2648], ["H", 0.6667, 0.6667, 0.2648], ["H", 0.6667, 0.1667, 0.2648], ["H", 0.8333, 0.5, 0.2648], ["H", 0.0, 0.8333, 0.2648], ["H", 1.0, 0.3333, 0.2648], ["Hf", 0.782, 0.8728, 0.748], ["O", 0.9971, 0.3832, 0.7713], ["Hf", 0.2726, 0.2601, 0.8671], ["N", 0.0841, 0.8241, 0.8282], ["O", 0.2363, 0.5966, 0.785], ["O", 0.5084, 0.4765, 0.6575], ["Hf", 0.2107, 0.7367, 0.8194], ["Hf", 0.8246, 0.3789, 0.7879], ["N", 0.6622, 0.2897, 0.7197], ["N", 0.4276, 0.6759, 0.8943], ["O", 0.8794, 0.1964, 0.9598], ["N", 0.8674, 0.0461, 0.7742], ["O", 0.0346, 0.2643, 0.8196], ["O", 0.175, 0.8745, 0.9627], ["O", 0.3119, 0.3298, 0.8219], ["Hf", 0.3925, 0.9778, 0.8737], ["O", 0.171, 0.3828, 0.8692], ["O", 0.2563, 0.5152, 0.7224], ["Hf", 0.5803, 0.088, 0.7374], ["O", 0.5451, 0.4718, 0.7184], ["N", 0.0431, 0.5058, 0.9611], ["Hf", 0.4967, 0.3258, 0.6803], ["O", 0.4292, 0.1911, 0.7996], ["O", 0.0965, 0.0039, 0.7868], ["O", 0.3635, 0.9361, 0.823], ["N", 0.9386, 0.2819, 0.9039], ["N", 0.1687, 0.7797, 0.7735], ["Hf", 0.9384, 0.8146, 0.6913], ["Hf", 0.2041, 0.3906, 0.795], ["Hf", 0.2453, 0.0449, 0.8201], ["N", 0.8604, 0.5796, 0.6985], ["B", 0.9434, 0.5694, 0.842], ["O", 0.8666, 0.076, 0.8556], ["N", 0.3345, 0.1708, 0.658], ["Hf", 0.6483, 0.4695, 0.938], ["Hf", 0.2361, 0.5864, 0.8773], ["O", 0.2995, 0.6309, 0.6566], ["O", 0.7493, 0.0773, 0.7225], ["Hf", 0.5306, 0.6827, 0.8556], ["O", 0.1564, 0.6132, 0.9166], ["N", 0.6654, 0.6324, 0.91], ["O", 0.5766, 0.7793, 0.7462], ["B", 0.1705, 0.5892, 0.9464], ["Hf", 0.1502, 0.0615, 0.7411], ["O", 0.6973, 0.8486, 0.8695], ["N", 0.9652, 0.979, 0.659], ["O", 0.3191, 0.0104, 0.7495], ["O", 0.4619, 0.465, 0.8673], ["N", 0.3679, 0.9973, 0.9177], ["O", 0.3486, 0.662, 0.8368], ["N", 0.6566, 0.8052, 0.9552], ["O", 0.9336, 0.5675, 0.8114], ["N", 0.1439, 0.9556, 0.7006], ["B", 0.8068, 0.9724, 0.8766], ["O", 0.8108, 0.6536, 0.9603], ["O", 0.6384, 0.5997, 0.828], ["N", 0.8841, 0.6453, 0.8582], ["O", 0.8019, 0.2886, 0.8285], ["Hf", 0.723, 0.4863, 0.7326], ["N", 0.9778, 0.5027, 0.6601], ["O", 0.9616, 0.8469, 0.7433], ["B", 0.3032, 0.892, 0.7631], ["O", 0.0175, 0.8389, 0.9113], ["Hf", 0.2755, 0.8829, 0.692], ["Hf", 0.4638, 0.715, 0.78], ["Hf", 0.5789, 0.1635, 0.8242], ["O", 0.6539, 0.8733, 0.6553], ["O", 0.9171, 0.5653, 0.7575], ["Hf", 0.8131, 0.3242, 0.6844], ["O", 0.6602, 0.1748, 0.7813], ["Hf", 0.9731, 0.7674, 0.784], ["N", 0.1721, 0.2666, 0.7602], ["O", 0.4239, 0.8824, 0.7654], ["N", 0.8273, 0.182, 0.6602], ["N", 0.3556, 0.1261, 0.8598], ["O", 0.5203, 0.0068, 0.9614], ["N", 0.3205, 0.19, 0.9592], ["O", 0.615, 0.7829, 0.811], ["O", 0.6162, 0.3569, 0.8375], ["O", 0.7741, 0.826, 0.7047], ["O", 0.2247, 0.7747, 0.8708], ["Hf", 0.9622, 0.2075, 0.7429], ["O", 0.2348, 0.8471, 0.6517], ["Hf", 0.1518, 0.1396, 0.6772], ["Hf", 0.3543, 0.4191, 0.7358], ["O", 0.9947, 0.9976, 0.9562], ["Hf", 0.9549, 0.2992, 0.8578], ["B", 0.3237, 0.32, 0.9561], ["O", 0.1701, 0.1683, 0.9068], ["Hf", 0.8006, 0.0045, 0.6805], ["N", 0.4587, 0.4584, 0.9564], ["B", 0.7186, 0.7311, 0.81], ["Hf", 0.5113, 0.4063, 0.8041], ["Hf", 0.8775, 0.3646, 0.9368], ["B", 0.4443, 0.0013, 0.9401], ["O", 0.9813, 0.3799, 0.714], ["O", 0.1736, 0.6867, 0.7097], ["N", 0.4244, 0.5069, 0.7773], ["N", 0.8651, 0.8238, 0.8226], ["Hf", 0.0044, 0.1704, 0.9282], ["O", 0.5825, 0.0579, 0.8591], ["O", 0.119, 0.098, 0.8425], ["Hf", 0.9524, 0.0493, 0.814], ["N", 0.0304, 0.5264, 0.856], ["O", 0.1568, 0.3294, 0.6613], ["O", 0.3082, 0.6437, 0.9576], ["Hf", 0.8196, 0.8065, 0.9323], ["B", 0.9423, 0.7739, 0.839], ["Hf", 0.657, 0.4916, 0.8719], ["O", 0.6582, 0.3259, 0.6574], ["O", 0.8577, 0.5149, 0.9134], ["Hf", 0.1583, 0.5011, 0.6821], ["O", 0.7514, 0.7142, 0.7789], ["N", 0.0088, 0.0983, 0.7145], ["Hf", 0.0219, 0.6773, 0.8948], ["O", 0.1932, 0.3202, 0.9577], ["O", 0.3071, 0.2378, 0.7132], ["O", 0.8633, 0.9891, 0.9049], ["O", 0.7055, 0.3428, 0.961], ["O", 0.6673, 0.4253, 0.7769], ["B", 0.9197, 0.5883, 0.6703], ["Hf", 0.4938, 0.6504, 0.9337], ["Hf", 0.1934, 0.0128, 0.9344], ["O", 0.5895, 0.3516, 0.9031], ["O", 0.9168, 0.6931, 0.6528], ["O", 0.4747, 0.999, 0.7019], ["Hf", 0.106, 0.5825, 0.7479]]}, "definitions": "The barrier for holes is the channel's valence edge less the insulator's, and that for electrons is the insulator's conduction edge less the channel's. By our own rule, the glass's valence edge passes over one filled level for every 20 anions, which in oxides usually puts it 0.2 to 0.7 eV under the highest, and with nitrogen can put it further. Its conduction edge passes over up to as many empty levels that are spread over fewer than ten atoms.", "run_times": ["r²SCAN and HSE06 on the channel's crystal (4 atoms): 11 s on 16 vCPUs (Intel Xeon).", "melt, quench and vibrations of the glass with PET-MAD, 6 runs (106 atoms): 1,782 to 2,114 s each on 4 vCPUs (AMD EPYC).", "r²SCAN relaxation of the glass in the DFT code, 6 runs (106 atoms): 197 to 1,132 s each on 16 vCPUs (AMD EPYC, Intel Xeon).", "levels of the glass in the DFT code, once with HSE06 and twice with dielectric-dependent PBE0, 6 runs (106 atoms): 502 to 942 s each on 16 vCPUs (AMD EPYC, Intel Xeon).", "melt and quench of the insulator on the channel with PET-MAD, 10 runs (295 atoms): 1,401 to 2,539 s each on 16 vCPUs (AMD EPYC).", "r²SCAN relaxation of the stack in the DFT code, 10 runs (385 atoms): 489 to 1,904 s each on 16 vCPUs (AMD EPYC, Intel Xeon)."]}